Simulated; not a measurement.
{"formula": "TlS", "space_group": "I4/mcm", "property": "relaxed structure and ground state", "method": {"name": "PBEsol", "program": "VASP 6.6.1", "in_general": "The crystal is relaxed with density functional theory in VASP, a plane-wave PAW code, using PBEsol, a GGA functional, with spin. DFT starts from a learned potential's guess (PET-MAD or PET-OMat) where that lies near the starting structure, and from the starting structure too where the guess goes far. A few collinear magnetic orders are tried wherever a moment survives, and the relaxation keeps the starting symmetry unless such an order lowers it. All this is at 0 K, for perfectly ordered crystals, without zero-point energy, spin–orbit coupling, a Hubbard U or long-range dispersion forces. VASP gives the energies, forces and stresses, and our own optimiser moves the atoms and the cell, with the stress corrected for the finite cutoff.", "caveats": ["Spin–orbit coupling, which is left out, may narrow or close this gap. In our tests on 202 insulators with thallium, pooled over methods from PBE and r²SCAN to hybrids and G₀W₀, it took 0.15 eV off the gap in the median, and up to 1.0."]}, "values": {"volume_Å3_per_atom": 25.32, "density_g_per_cm3": 7.75, "formation_energy_eV_per_atom": -0.209, "band_gap_eV": 0.24, "least_direct_gap_eV": 0.71, "magnetic_order": "none"}, "structure": {"cell": {"a": 7.711, "c": 6.812}, "sites": [["Tl", "4a", 0, 0, 0.25], ["Tl", "4b", 0, 0.5, 0.25], ["S", "8h", 0.176, 0.676, 0]], "relaxed_in": "PBEsol", "starting_structure": "a measured one from the Crystallography Open Database", "before_relaxation": {"space_group": "I4/mcm", "cell": {"a": 7.786, "c": 6.8}, "sites": [["Tl", "4a", 0, 0, 0.25], ["Tl", "4b", 0, 0.5, 0.25], ["S", "8h", 0.179, 0.679, 0]]}}, "measured": ["Measured at an unlisted temperature: a = 7.786 Å and c = 6.800 Å (Hahn and Klingler, Zeitschrift für anorganische und allgemeine Chemie 260, 110, 1949; COD 1538054). The relaxed volume is 1.7% smaller. In the measured cell, the relaxed fractional coordinates put every atom within 0.04 Å of its measured place."], "notes_on_the_results": {"notes": ["Relaxed TlS: space group I4/mcm, 8 atoms in the primitive cell, 25.32 Å³ per atom, 7.75 g/cm³", "Neighbours: Tl1 has 8 S at 3.31 Å and 2 Tl at 3.41 Å. Tl2 has 4 S at 2.57 Å [TlS₄ tetrahedron, angles 97 to 116°]. S has 6 Tl (2 at 2.57 and 4 at 3.31 Å, the nearest two 83° apart).", "Formation energy: −0.209 eV per atom, from hcp Tl (space group P6_3/mmc) and orthorhombic S₈ (space group Fddd).", "Magnetism: no moments survive from a start with parallel spins.", "Band gap (PBEsol): 0.24 eV, indirect, from the zone-boundary point k = (1, 0, 0) to a point near k = (0.5, 0.5, 0.26). The least direct gap is 0.71 eV, at a point near k = (1, 0, 0.07). Spin–orbit coupling, which is left out, may narrow or close this gap. In our tests on 202 insulators with thallium, pooled over methods from PBE and r²SCAN to hybrids and G₀W₀, it took 0.15 eV off the gap in the median, and up to 1.0. Here k is in the reciprocal axes of the conventional cell."]}, "run_times": {"this_calculation": ["VASP, PBEsol single point (8 atoms, 3×3×3 k-mesh, spin-polarised, light settings): 26 s on 16 vCPUs (AMD EPYC).", "The learned potential PET-OMat, finite-difference Hessian to precondition DFT's relaxation, 2 runs (8 atoms): 11 to 12 s each on 4 vCPUs.", "VASP, PBEsol relaxation, 2 runs (8 atoms): 49 s (3×3×3 k-mesh, 4 steps) and 75 s (5×5×5 k-mesh, 3 steps) on 16 vCPUs.", "VASP, PBEsol single point with band energies (8 atoms, 5×5×5 k-mesh, bands at 91 k-points): 69 s on 16 vCPUs (Intel Xeon).", "Together these used 60 vCPU-minutes."]}}